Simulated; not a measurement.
{"formula": "Sr3As4", "space_group": "Fdd2", "property": "Seebeck coefficient against doping and temperature", "of": {"carriers": "electrons"}, "method": {"name": "Boltzmann equation at a constant relaxation time, on HSE06's bands with spin–orbit coupling, as our own script fitted them to its levels and r²SCAN's", "program": "The DFT code and BoltzTraP2 26.3.1", "known_error": "In our tests on 16 doped crystals with gaps under 1 eV in r²SCAN, it missed 66 measured coefficients by 20 μV/K in the median, and nine in ten by under 70. Our checks add no k-points between the lines that a note describes, so a value can occasionally be off by several times what they show, above all where many bands cross near an edge, as in a supercell."}, "notes": ["Each mass is that of one parabolic band with as many electrons and the same conductivity or Seebeck coefficient. Those are of the electrons alone, and count the undoped crystal's own among them.", "The values without an axis are for grains of all orientations side by side.", "While one sign of carrier conducts, the coefficient depends on how the relaxation time changes with energy, and not on its length. The second set of values has scattering in proportion to the density of states, which in doped crystals missed measurements by more, nearly always falling short, and sometimes had the wrong sign.", "The highest power factor is sought among the dopings of 10¹⁷ to 10²¹ per cm³ that give the coefficient the carriers' own sign, and leave the Fermi level within 0.5 eV of the gap.", "Doping only moves the Fermi level in the static crystal's bands, which is crude at 10²¹ per cm³. Phonon drag and polarons are left out, and whether the crystal can be so doped or so heated isn't calculated."], "caution": "Some of these results are doubtful; see the notes after them.", "structure": {"cell": {"a": 14.845, "b": 17.854, "c": 5.975}, "sites": [["Sr", "8a", 0, 0, 0], ["Sr", "16b", 0.002, 0.1672, 0.4745], ["As", "16b", 0.0859, 0.3299, 0.4811], ["As", "16b", 0.0859, 0.4978, 0.001]], "relaxed_in": "r²SCAN+rVV10", "starting_structure": "a measured one from the Crystallography Open Database"}, "values": {"net_doping_per_cm3": [1e+18, 1e+19, 1e+20, 1e+21], "seebeck_coefficient_microvolt_per_K": {"300 K": [-414, -245, -142, -41], "600 K": [-592, -398, -223, -77], "900 K": [-640, -465, -274, -105]}, "seebeck_coefficient_with_scattering_by_density_of_states_microvolt_per_K": {"300 K": [-297, -109, -37, -11], "600 K": [-438, -246, -99, -28], "900 K": [-524, -334, -160, -46]}, "seebeck_coefficient_by_axis_microvolt_per_K": {"a": {"300 K": [-469, -292, -143, -34], "600 K": [-602, -405, -219, -66], "900 K": [-632, -459, -265, -91]}, "b": {"300 K": [-412, -241, -144, -44], "600 K": [-594, -400, -227, -80], "900 K": [-654, -468, -278, -106]}, "c": {"300 K": [-382, -211, -138, -45], "600 K": [-580, -387, -225, -86], "900 K": [-636, -468, -281, -116]}}, "conductivity_over_relaxation_time_1e18_per_ohm_m_s": {"300 K": [0.067, 0.61, 4.8, 37], "600 K": [0.049, 0.48, 4.5, 35], "900 K": [0.043, 0.41, 3.9, 31]}, "conductivity_over_relaxation_time_by_axis_1e18_per_ohm_m_s": {"a": {"300 K": [0.054, 0.55, 5.6, 37], "600 K": [0.05, 0.5, 4.9, 34], "900 K": [0.045, 0.43, 4.1, 30]}, "b": {"300 K": [0.064, 0.58, 4.4, 37], "600 K": [0.046, 0.45, 4.2, 35], "900 K": [0.041, 0.39, 3.8, 31]}, "c": {"300 K": [0.084, 0.71, 4.4, 38], "600 K": [0.049, 0.48, 4.3, 36], "900 K": [0.043, 0.41, 3.9, 33]}}, "undoped_seebeck_coefficient_microvolt_per_K": {"600 K": -513, "900 K": -373}, "undoped_seebeck_coefficient_with_scattering_by_density_of_states_microvolt_per_K": {"600 K": -871, "900 K": -570}, "undoped_seebeck_coefficient_by_axis_microvolt_per_K": {"a": {"600 K": -481, "900 K": -332}, "b": {"600 K": -750, "900 K": -569}, "c": {"600 K": -365, "900 K": -265}}, "undoped_conductivity_over_relaxation_time_1e18_per_ohm_m_s": {"600 K": 0.00015, "900 K": 0.011}, "undoped_conductivity_over_relaxation_time_by_axis_1e18_per_ohm_m_s": {"a": {"600 K": 0.00016, "900 K": 0.011}, "b": {"600 K": 0.00012, "900 K": 0.0088}, "c": {"600 K": 0.00016, "900 K": 0.012}}, "undoped_carriers_of_each_sign_per_cm3": {"600 K": 2300000000000000.0, "900 K": 1.9e+17}, "fermi_level_above_the_conduction_band_bottom_eV": {"300 K": [-0.05, 0.01, 0.1, 0.29], "600 K": [-0.19, -0.07, 0.06, 0.28], "900 K": [-0.37, -0.19, 0.0, 0.25]}, "conductivity_mass_in_electron_masses": {"300 K": [0.42, 0.46, 0.59, 0.76], "600 K": [0.58, 0.59, 0.63, 0.81], "900 K": [0.69, 0.69, 0.72, 0.9]}, "seebeck_mass_in_electron_masses": {"300 K": [0.54, 0.65, 1.2, 1.4], "600 K": [1.1, 1.1, 1.3, 1.3], "900 K": [1.2, 1.2, 1.3, 1.3]}, "highest_power_factor_over_relaxation_time_1e10_W_per_m_K2_s": {"300 K": 11, "600 K": 28, "900 K": 41}, "doping_at_that_power_factor_per_cm3": {"300 K": 2e+20, "600 K": 3e+20, "900 K": 4e+20}, "seebeck_coefficient_at_that_power_factor_microvolt_per_K": {"300 K": -105, "600 K": -143, "900 K": -164}, "gap_of_these_bands_eV": 1.12}, "ground_state": {"method": "r²SCAN+rVV10", "program": "dft", "energy_above_hull_meV_per_atom": 0, "magnetic_order": "none"}, "notes_on_the_results": {"notes": ["The bands are r²SCAN's, corrected by a fit to HSE06's own levels at 60 k-points. Near the edges the fit misses a point that is left out of it by about 7 meV, on average.", "The bands have a gap of 1.12 eV, against a gap of 0.83 eV in r²SCAN with spin–orbit coupling.", "Within 0.3 eV of their bottom, the conduction bands have minima at Γ (one valley), at Γ (one valley, 0.06 eV higher) and at the zone-boundary point k = (1, 0, 0) (one valley, 0.17 eV higher). Here k is in the reciprocal axes of the conventional cell. Valleys with a barrier of under 15 meV between them count as one. Where two bands cross, the interpolation can make the crossing look like a valley.", "The sums count the calculated bands' states within 1.2 eV of the band edges, with BoltzTraP2's limit on the Fermi function's argument (fd._FD_XMAX) set to 60. For the second set, our script finds the mean squared velocity at each energy in bins of 0.005 meV, on up to eight randomly shifted k-meshes.", "BoltzTraP2 interpolated the bands from 775 k-points that symmetry leaves distinct, and misses further points near the edges by about 1 meV. The crystal's lattice planes lie up to 8.9 Å apart, so each k-point near a band edge was put on a line of 16 across the zone, at right angles to those planes. As a check, the sums were repeated with lines of half as many, and with a Fourier series that is smoother from one line to the next, each time with other random shifts. That changes the given tables of Seebeck coefficients and conductivities by 1% or less, with a coefficient's size taken as at least 86 μV/K and at most 500.", "The undoped crystal's own electrons and holes change the coefficient by 10 μV/K or more up to 10¹⁸ per cm³ at 900 K, and the second set's often at heavier doping and lower temperature too. Those values hang on the gap, and on giving electrons and holes the same relaxation time.", "The undoped values hang on the gap, and the coefficient above all on the assumption that electrons and holes have the same relaxation time. At 600 K they hold only for a perfect crystal, since a real one's defects can outnumber so few carriers. At 300 K so few carriers cross the gap that they aren't given.", "The remaining notes are on the crystal's structure and ground state.", "At its size, the gap in r²SCAN+rVV10 is typically 20 to 40% too narrow, by our tests, and can be under half the real one."]}, "run_times": {"this_property": ["r²SCAN single point, 2 runs (14 atoms): 14 s (24 k-points) and 41 s (160 k-points) on 4 vCPUs (AMD EPYC).", "r²SCAN single point with band energies (14 atoms, 81 k-points, bands at 89 k-points): 86 s on 16 vCPUs (Intel Xeon).", "r²SCAN single point with band energies (14 atoms, 81 k-points, bands at 18 k-points): 38 s on 4 vCPUs (AMD EPYC).", "r²SCAN+SOC single point with band energies, 15 runs (14 atoms, 48 k-points): from 31 s (bands at 4 k-points) to 4.9 min (bands at 75 k-points) on 16 vCPUs, summing to 36 min.", "Gaussian-process model of a hybrid's correction to the bands, 5 runs: 2 to 3 s each on 4 vCPUs (AMD EPYC), summing to 13 s.", "HSE06+SOC single point with band energies, 5 runs (14 atoms, 12 k-points, light settings): from 3.9 min to 6.7 min (both of those: bands at 9 k-points) on 32 vCPUs (AMD EPYC), summing to 25 min.", "BoltzTraP2, band interpolation and Boltzmann transport, 3 runs (14 atoms, 22 bands): from 17 s (775 irreducible k-points) to 19 s (556 irreducible k-points) on 4 vCPUs (AMD EPYC), summing to 53 s.", "BoltzTraP2, band interpolation and search for valleys (14 atoms, 22 bands, 258 irreducible k-points): 2 s on 4 vCPUs (AMD EPYC).", "Together these used 23 vCPU-hours."]}}